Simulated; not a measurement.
{"formula": "PuGeF7", "space_group": "P2_1", "property": "magnetic ordering temperature, exchange couplings and magnons", "method": {"name": "r²SCAN+U (U = 1 eV on Pu) fit to collinear orders' energies, with a classical Monte Carlo", "program": "The DFT code and UppASD 6.0.2", "known_error": "Our tests had too few crystals with such spins to give its error."}, "notes": ["These values belong to the calculated collinear order, which may well not be the real one, and another order would have others.", "The couplings are from the energies of collinear orders, with the relaxed crystal held. 16 runs were made, in cells of up to 36 atoms. The k-meshes have 18 to 36 points.", "The Curie–Weiss temperature is much rougher than an ordering temperature, and can have the wrong sign where couplings compete.", "With the same couplings, quantum spins S would have mean-field and Curie–Weiss temperatures (S + 1)/S times as large as these classical ones.", "With a U the couplings and magnons may still be too strong. Classical spins order too low, which can hide that in the temperature.", "The remaining notes are on the crystal's structure and ground state.", "r²SCAN+U can choose the wrong magnetic order, or give one to a crystal that really has none."], "caution": "The crystal's structure or ground state is in some doubt; see the notes after the results.", "values": {"curie_temperature_K": null}, "structure": {"cell": {"a": 6.023, "b": 5.415, "c": 8.119, "beta": 100.64}, "sites": [["Pu", "2a", 0.1737, 0, 0.1844], ["Ge", "2a", 0.2987, 0.9864, 0.7158], ["F", "2a", 0.057, 0.1798, 0.7148], ["F", "2a", 0.0902, 0.3569, 0.0321], ["F", "2a", 0.1234, 0.7152, 0.7116], ["F", "2a", 0.2485, -0.0034, 0.4921], ["F", "2a", 0.3562, 0.9688, 0.9427], ["F", "2a", 0.4629, 0.289, 0.2906], ["F", "2a", 0.515, 0.7501, 0.2695]], "relaxed_in": "r²SCAN+U (U = 1 eV on Pu)", "starting_structure": "a guess, made by putting other elements into another crystal's structure, and relaxing or resizing it with learned potentials"}, "ground_state": {"method": "r²SCAN+U", "program": "dft", "energy_above_hull_meV_per_atom": 0, "magnetic_order": "ferromagnetic", "kind_of_order_is_decided_in_this_method": false}, "notes_on_the_results": {"notes": ["Because of the f moments of Pu, none of the figures below is given as a value.", "They are fitted to E = −Σ J e·e over pairs of unit vectors, so a positive J favours parallel spins. There are 7 couplings, out to 8.1 Å, which take in those of longer bonds. Of the couplings, 1 is too small to tell from none, and taken as none. The fit has no separate term for one bond within that reach, at 8.10 Å, so its coupling is either missing or taken in by others. The fit misses the energies by 0.00 meV per spin, where those energies span 1.2 meV per spin. The spins are Pu 5.0 μB, by the orders' net moments. Spin–orbit coupling is left out, and the functional describes the f moments of Pu badly, so what follows may be far from the truth.", "The chief couplings in meV, each with the first atom's number of such neighbours: Pu–Pu +0.53 (2 at 4.29 Å), +0.04 (2 at 5.41 Å), +0.02 (2 at 6.01 Å), +0.03 (2 at 6.02 Å), +0.04 (2 at 6.45 Å), +0.02 (2 at 6.48 Å).", "All of one atom's couplings add up to: Pu +1.33 meV.", "In the model this order is stable against every small turn, so no spiral, canting or other order lies lower.", "In a classical Monte Carlo (UppASD) it orders at 2.6 K, against 5.2 K in mean field. The Curie–Weiss temperature is +5.2 K for these classical spins.", "Magnons, by UppASD's linear spin-wave theory without anisotropy: their band is 0.96 meV wide, and the stiffness D of ħω = Dq² is 1.3 meV Å², the geometric mean of three principal values that run from 0.66 to 2.2. That is an exchange stiffness A of 0.02 pJ/m.", "The remaining notes are on the crystal's structure and ground state.", "The ground state's moments on plutonium are the spins alone, without the orbital moments that spin–orbit coupling brings. The real moments on plutonium, and their order, may be quite different, or they may vanish.", "The magnetic order is undecided, since the lowest states are too close to rank with confidence."]}, "run_times": {"this_property": ["r²SCAN+U single point, 15 runs (spin-polarised): from 38 s (36 atoms, 18 k-points) to 3.6 min (36 atoms, 24 k-points) on 16 vCPUs, summing to 28 min.", "r²SCAN+U single point (18 atoms, 36 k-points, spin-polarised): 3.1 min on 4 vCPUs (Intel Xeon).", "UppASD, classical Heisenberg Monte Carlo temperature scan with the model's ground state and spin waves (2 spins and 12 couplings per cell, supercells of some thousands of spins): 23 s on 16 vCPUs (AMD EPYC).", "Together these used 7.7 vCPU-hours."]}}